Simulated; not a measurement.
{"film": "amorphous In–Ga–Zn oxide (In:Ga:Zn = 2:1:2)", "atoms_in_a_cell": {"In": 28, "Ga": 14, "Zn": 28, "O": 91}, "method": "Plane-wave PAW calculations in our DFT code, on periodic amorphous cells of about 72 metal atoms, which a learned potential quenched and r²SCAN relaxed. The other methods are single points there, and the nuclei are at rest. DD-PBE0 has 1/ε∞ of exact exchange, and HISS is a double range-separated hybrid. DD-RSH-CAM has Thomas and Fermi's range here, counting the d shells, which isn't fitted to ε(q) as the published method's is. In the gaps that share is 0.265 and that range 1.28 Å⁻¹, while for ε∞ DD-PBE0's share is 1.11 over r²SCAN's ε∞ of the cell. The structures are from the one k-point (¼, ¼, ¼), and the levels and masses from a 2×2×2 mesh that includes Γ. Permittivities are by perturbation theory, with the field on a shifted 2×2×2 mesh. The middle of the smooth cutoff is at 540 eV, or 510 in the hybrids and 570 in TASK, and the ageing's trials were at 330.", "film's_making": "The film is modelled by 7 cubic, periodic and stoichiometric cells of 161 atoms, with no surface and no hydrogen of their own. A learned potential cooled each from a melt, at 10 K/ps from 1,900 to 700 K, at no pressure. 1 more of this film's cells was dropped for beginning to crystallise. r²SCAN relaxed the cells to zero pressure, though a cube keeps a shear stress of about 1 GPa, and aged them: it put a vacancy (neutral, and +2) or a proton at each O, or a hydride beside each metal atom, relaxed, undid that and relaxed again, and kept any form that was over 0.04 eV lower with no O–O or metal–metal bond. A wider search can still find lower ones. A sputtered or ALD film isn't made so, and its structure may differ.", "definitions": "The gap is from the highest filled level to the lowest empty one. The former is a localised tail state, so it isn't a Tauc gap. An edge's zero is the electrostatic potential within 0.5 Å of the O nuclei, less the free atom's, as a mean. It depends on the PAW datasets, so only changes between films in one method mean anything. Those aren't band offsets, since the zero moves with O's neighbours, as a core level does. The mass is the mean of three at the conduction band's minimum, with no carriers. The ions' part is harmonic and at fixed strain, and one soft mode can raise it greatly, so a film's is its cells' median. A metal atom is bonded to each O within 2.65 Å for In, 2.4 for Ga and 2.5 for Zn. The number of atoms that a state is spread over is the inverse of the sum of their shares' squares. Bragg strength is the mean of the three largest |⟨exp(ik·r)⟩|², and crystal-like atoms are counted by Steinhardt's q₆, each for the more ordered of the cations and the anions. A cell that passed 0.35 or 25% was dropped.", "known_errors": "In one cell of InGaZnO₄, Γ alone gave gaps within 0.05 eV (1.1%) of this mesh's in r²SCAN, TASK, HSE06, PBE0, DD-RSH-CAM and G₀W₀, and finer meshes raised r²SCAN's ε∞ by 0.4%. G₀W₀'s gap there, at Γ, was 21% wider from HSE06 than from r²SCAN. Before any ageing, eight cells of InGaZnO₄ that were three times as large had mean gaps at Γ 11 ± 4% narrower in r²SCAN and 7 ± 2% in HSE06 than eight of this size (with standard errors). So the gap isn't converged in size, probably since a larger cell holds a deeper tail state. In r²SCAN those cells were 1.3 ± 0.8% denser, and their mean bonds 0.1 to 0.2% longer. For ten cells drawn at random across the films, r²SCAN in VASP (at 600 eV, with its own PAW datasets) gave gaps at Γ 1.2 to 2.7% narrower than our DFT code's, and pressures of 0.8 to 1.1 GPa, which our DFT code's stiffnesses turn into 0.8 to 1.2% more volume. With harder datasets, at 750 eV and Γ alone, one of them had −0.6 GPa.", "lab_check": "Against measured films, r²SCAN's densities of InGaZnO₄, In₂O₃ and Ga₂O₃ were 2.3% off and the peaks of six bond lengths 0.9% (root mean squares), within our bars of 5 and 2%. Ten measured gaps, of eight compositions from In:Ga:Zn 1:0:1 to Ga₂O₃, were compared with the nearest of ours. On average HSE06's were 21% too narrow, which misses our bar of 15%, r²SCAN's 56%, TASK's 25% and those of G₀W₀ on r²SCAN 6%, while HISS's were 8% too wide, DD-PBE0's 9% and DD-RSH-CAM's 34%. A measured gap is an extrapolated onset, which leaves out the tail states that set these. HSE06's changes with composition were off by 18% of the measured changes (0.14 eV), within our bar of 50%. With no bar set, for InGaZnO₄ and Ga₂O₃ the root of DD-PBE0's ε∞ was 3 to 5% under the refractive index at 620 to 980 nm, and that ε∞ with the ions' part was 1 and 10% over the static permittivity. The masses and edges weren't checked.", "cell": 4, "structure_in_r²SCAN": {"cube's_side_Å": 12.7228, "positions_Å": ["In 6.223 5.878 3.475", "In 4.156 1.433 7.909", "In 9.843 5.390 3.187", "In 8.528 6.980 0.589", "In 9.013 1.837 3.502", "In 5.904 8.784 1.994", "In 1.843 8.313 6.473", "In 5.493 8.538 5.364", "In 1.378 8.878 10.224", "In 1.410 3.434 6.994", "In 5.809 0.759 11.059", "In 9.936 11.453 7.641", "In 0.642 4.082 10.326", "In 8.246 5.743 9.796", "In 0.967 11.549 7.583", "In 11.984 0.684 5.304", "In 4.936 8.729 8.557", "In 11.185 9.217 12.519", "In 4.646 2.453 1.363", "In 3.799 4.146 11.165", "In 4.324 11.348 6.313", "In 12.421 11.756 10.621", "In 5.548 5.328 7.242", "In 8.047 3.697 0.366", "In 7.832 11.298 5.063", "In 10.715 3.906 8.455", "In 6.515 0.196 2.124", "In 11.129 8.840 6.024", "Ga 2.577 7.944 3.082", "Ga 1.929 12.619 0.402", "Ga 8.678 10.472 1.457", "Ga 2.854 6.035 8.481", "Ga 4.741 11.135 0.277", "Ga 11.283 6.300 11.123", "Ga 1.313 3.184 3.984", "Ga 2.027 1.230 10.078", "Ga 11.404 12.291 1.109", "Ga 10.461 8.715 9.519", "Ga 6.885 12.086 8.299", "Ga 11.689 1.155 8.474", "Ga 11.499 7.824 2.643", "Ga 1.619 2.866 0.661", "Zn 3.053 5.074 2.023", "Zn 5.837 5.678 0.029", "Zn 8.302 4.515 6.009", "Zn 1.004 6.747 0.304", "Zn 6.383 3.023 9.143", "Zn 3.590 1.113 4.503", "Zn 7.696 9.153 8.908", "Zn 6.254 1.627 4.951", "Zn 4.054 11.262 9.854", "Zn 8.691 8.318 3.947", "Zn 8.282 7.344 6.995", "Zn 1.444 9.634 0.677", "Zn 9.256 11.783 10.639", "Zn 0.644 10.239 4.124", "Zn 3.450 5.595 5.067", "Zn 1.172 0.050 3.105", "Zn 8.798 1.649 6.703", "Zn 12.610 6.657 8.261", "Zn 10.572 10.805 3.757", "Zn 3.565 10.734 2.895", "Zn 0.208 6.130 4.932", "Zn 6.548 9.510 11.687", "Zn 8.896 2.043 10.159", "Zn 11.678 2.434 2.217", "Zn 11.207 3.421 5.395", "Zn 11.368 2.050 11.811", "Zn 3.919 7.923 11.719", "Zn 8.927 0.867 0.277", "O 6.372 8.525 10.119", "O 8.093 3.675 9.506", "O 5.350 11.023 8.227", "O 0.529 10.381 9.190", "O 10.737 9.535 7.929", "O 5.368 2.846 10.847", "O 10.721 12.402 9.413", "O 7.643 5.685 11.799", "O 9.466 2.543 12.041", "O 7.713 2.715 5.480", "O 2.068 7.108 4.690", "O 3.292 3.850 0.498", "O 5.524 11.324 11.332", "O 2.341 6.794 1.714", "O 12.563 7.323 6.444", "O 2.009 8.138 12.045", "O 10.100 1.422 5.238", "O 2.528 1.364 1.337", "O 10.143 4.484 6.563", "O 10.555 10.583 1.307", "O 4.317 5.001 3.439", "O 5.871 10.627 5.139", "O 6.191 0.963 8.871", "O 4.442 6.101 11.620", "O 2.824 12.319 7.274", "O 11.669 9.108 3.959", "O 11.803 12.359 7.057", "O 12.322 2.241 6.912", "O 0.764 10.024 6.062", "O 10.520 3.415 3.470", "O 6.491 6.756 1.529", "O 9.798 10.710 5.637", "O 1.937 2.740 11.320", "O 10.173 9.998 10.839", "O 5.181 3.389 7.712", "O 3.806 9.148 6.617", "O 0.604 0.434 9.086", "O 8.677 10.278 3.301", "O 2.425 5.095 9.940", "O 5.436 10.998 2.041", "O 12.221 11.814 3.978", "O 4.909 0.737 6.025", "O 10.444 0.829 2.040", "O 12.531 2.565 0.526", "O 8.045 5.301 4.228", "O 6.061 3.954 0.928", "O 0.052 5.516 11.819", "O 5.099 1.558 3.223", "O 12.449 8.119 1.117", "O 3.488 9.411 9.973", "O 7.768 9.111 0.562", "O 1.493 3.887 2.343", "O 9.223 5.103 1.266", "O 11.831 2.618 9.968", "O 0.469 12.085 1.424", "O 2.422 2.436 8.551", "O 5.272 6.385 5.476", "O 8.982 7.653 9.012", "O 8.005 0.516 11.023", "O 7.582 5.618 7.582", "O 11.050 0.029 12.070", "O 8.215 10.992 9.027", "O 7.967 12.004 0.873", "O 0.220 10.123 11.901", "O 3.755 0.448 9.926", "O 9.450 7.705 5.577", "O 0.034 4.735 8.369", "O 1.738 7.539 8.463", "O 10.190 7.420 12.062", "O 0.349 4.232 5.200", "O 4.222 8.754 3.403", "O 4.569 6.648 8.491", "O 11.976 7.647 9.901", "O 1.760 9.573 2.695", "O 8.043 12.494 6.878", "O 5.245 0.629 0.408", "O 11.755 6.202 3.437", "O 4.942 9.151 0.142", "O 6.691 8.538 7.200", "O 2.957 11.117 0.721", "O 2.774 12.113 3.997", "O 0.229 1.697 3.679", "O 6.800 8.054 3.792", "O 9.858 1.927 8.318", "O 7.530 0.308 3.969", "O 2.542 2.589 5.206", "O 7.884 1.974 1.726", "O 1.422 0.026 11.427", "O 9.648 7.606 2.379", "O 10.315 5.278 9.978", "O 2.701 5.187 6.831"], "greatest_shear_stress_from_being_held_cubic_GPa": 1.6}, "network_in_r²SCAN": {"percent_of_atoms_by_their_number_of_bonds": {"In": {"4": 4, "5": 50, "6": 46}, "Ga": {"4": 71, "5": 21, "6": 7}, "Zn": {"4": 79, "5": 18, "6": 4}, "O": {"3": 36, "4": 63, "5": 1}}, "bonds'_quartiles_Å": {"In–O": [2.106, 2.151, 2.23], "Ga–O": [1.838, 1.866, 1.907], "Zn–O": [1.945, 1.984, 2.069]}, "percent_of_linked_polyhedra_that_share": {"a corner": 78, "an edge": 22, "a face": 0}, "radius_of_a_cell's_widest_void_to_the_nuclei_Å": 2.4, "Bragg_strength": 0.18, "percent_of_crystal-like_atoms": 8, "mean_Bader_charges_e": {"In": 1.94, "Ga": 1.93, "Zn": 1.3, "O": -1.29}}, "edge_states_in_HSE06": {"highest_filled": {"atoms_that_it_is_spread_over": 8, "percent_on": {"In": 2, "Ga": 0, "Zn": 11, "O": 87}}, "lowest_empty": {"atoms_that_it_is_spread_over": 145, "percent_on": {"In": 26, "Ga": 7, "Zn": 17, "O": 50}}}, "warnings_on_these_values": ["permittivities: soft_polar_mode"], "values": {"gap, in eV": {"r²SCAN": 1.25, "TASK": 2.19, "HSE06": 2.37, "HISS": 3.31, "DD-PBE0": 3.22, "DD-RSH-CAM": 4.04, "G₀W₀ on r²SCAN": 2.71}, "valence edge against a reference at the O atoms, in eV": {"r²SCAN": -10.22, "TASK": -10.73, "HSE06": -11.06, "HISS": -12.1, "DD-PBE0": -11.59, "DD-RSH-CAM": -12.44}, "conduction edge against a reference at the O atoms, in eV": {"r²SCAN": -8.96, "TASK": -8.54, "HSE06": -8.69, "HISS": -8.8, "DD-PBE0": -8.37, "DD-RSH-CAM": -8.4}, "electron's effective mass, in m₀": {"r²SCAN": 0.215, "TASK": 0.272, "HSE06": 0.245}, "optical permittivity ε∞": {"r²SCAN": 4.23, "DD-PBE0": 3.78}, "ions' part of the static permittivity": {"r²SCAN": 9.7}, "density, in g/cm³": {"r²SCAN": 6.03}, "mean In–O bond, in Å": {"r²SCAN": 2.175}, "mean Ga–O bond, in Å": {"r²SCAN": 1.89}, "mean Zn–O bond, in Å": {"r²SCAN": 2.021}, "mean number of bonds of In": {"r²SCAN": 5.43}, "mean number of bonds of Ga": {"r²SCAN": 4.36}, "mean number of bonds of Zn": {"r²SCAN": 4.25}, "mean number of bonds of O": {"r²SCAN": 3.65}}, "ageing_in_r²SCAN": {"trials": 343, "of_which_lowered_the_cell": 0, "lower_forms_taken": 0, "each_cell's_fall_in_energy_eV": [0.0], "like_trials_afterwards_at_random_sites": 24, "falls_of_over_0.04_eV_in_those": []}, "note_on_the_runs": "A run of the ageing, or of its test, holds dozens to hundreds of relaxations, of which only the longest gives the steps and atoms below. A figure in a warning there is one run's.", "run_times": ["anneals by molecular dynamics, and relaxations with a learned potential, and not DFT, 7 runs (161 atoms): 127 to 1,100 s each on one shared H100.", "r²SCAN relaxation of the atoms and the volume, in our DFT code (161 atoms): 13 s on one H200.", "r²SCAN relaxations that age the cell, in our DFT code, 2 runs (160 to 162 atoms): 162 to 1,220 s each on one H200.", "permittivities by perturbation theory, in r²SCAN and then DD-PBE0, in our DFT code (161 atoms): 153 s on one H200.", "single points in r²SCAN, TASK, HSE06, HISS, DD-PBE0, DD-RSH-CAM, with the search for lower states, in our DFT code (161 atoms): 178 s on one H200.", "G₀W₀ on r²SCAN, in our DFT code (161 atoms): 39 s on one H200.", "effective masses by perturbation theory, in r²SCAN, TASK and HSE06, in our DFT code (161 atoms): 26 s on one H200.", "r²SCAN relaxations that test the cell's ageing, in our DFT code (160 atoms): 107 s on one H200."]}